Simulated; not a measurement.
{"formula": "C8H18N4O5", "space_group": "C2", "property": "refractive index and optical absorption", "method": {"name": "r²SCAN+rVV10 by independent particles, moved to HSE06's gap, without excitons, local fields, phonons or spin–orbit coupling", "program": "dft", "known_error": "In our tests on three crystals of molecules or rare-gas atoms the refractive index was 6 to 9% too high, partly because their relaxed cells are denser than the measured ones."}, "notes": ["The onsets rest on HSE06's gap, which is too narrow in such crystals, and leave out excitons, which lower a real edge and so take back much of that error, or reverse it. In our two tests, that gap lay 0.3 and 0.4 eV above the measured edge of absorption.", "Coordinates of k are in the reciprocal axes of the conventional cell.", "The remaining notes are on the crystal's structure and ground state.", "In a crystal of molecules, the gap in r²SCAN+rVV10 was typically 35 to 45% narrower than by G₀W₀ in our tests."], "caution": "Some of these results are doubtful; see the notes after them.", "values": {"refractive_index_at_long_wavelengths": 1.62, "electronic_permittivity": 2.64, "refractive_index_at_589_nm": 1.64, "refractive_index_at_589_nm_by_polarisation": {"at 23° from a": 1.6, "along b": 1.64, "at 22° from c": 1.68}, "birefringence_at_long_wavelengths": 0.076, "birefringence_at_589_nm": 0.081, "abbe_number": 48, "onset_of_direct_absorption_at_1_per_μm_eV": 5.35, "onset_above_band_gap_eV": 0.15, "onset_of_direct_absorption_at_10_per_μm_eV": 5.56, "direct_absorption_at_589_nm_per_μm": 0, "efficiency_of_an_ideal_solar_cell_0.5_μm_thick_by_direct_absorption_percent": 0.0}, "structure": {"cell": {"a": 10.275, "b": 4.696, "c": 11.491, "beta": 90.78}, "sites": [["C", "4c", 0.0256, 0, 0.6626], ["C", "4c", 0.0328, 0.1444, 0.7804], ["C", "4c", 0.0995, 0.06, 0.1718], ["C", "4c", 0.1492, 0.8945, 0.6082], ["H", "4c", 0.0264, 0.1487, 0.3957], ["H", "4c", 0.0419, 0.3747, 0.7733], ["H", "4c", 0.0617, 0.4945, 0.0385], ["H", "4c", 0.1318, 0.105, 0.9433], ["H", "4c", 0.1267, 0.7897, 0.5256], ["H", "4c", 0.1447, 0.8231, 0.8622], ["H", "4c", 0.2, 0.7416, 0.6644], ["H", "4c", 0.2148, 0.0725, 0.5919], ["H", "4c", 0.2286, 0.1216, 0.8254], ["O", "2a", 0, 0.6238, 0], ["O", "4c", 0.0597, 0.7597, 0.3177], ["O", "4c", 0.1534, 0.1855, 0.0872], ["N", "4c", 0.1401, 0.04, 0.8567], ["N", "4c", 0.1498, 0.8463, 0.23]], "relaxed_in": "r²SCAN+rVV10", "starting_structure": "a measured one from the Crystallography Open Database"}, "ground_state": {"method": "r²SCAN+rVV10", "program": "dft", "energy_above_hull_meV_per_atom": 245, "magnetic_order": "none"}, "notes_on_the_results": {"notes": ["Every transition is moved up by 1.17 eV, which makes the least direct gap 5.35 eV, as in HSE06. The band gap in HSE06 is 5.20 eV, and without phonons nothing is absorbed between the two.", "The transition across r²SCAN+rVV10's least direct gap, at the zone-boundary point k = (0, 0, 0.5), is weak: its Kane energy 2|p|²/m is 0.44 eV, as a mean over polarisations. No transition at that point up to 3.0 eV higher has a mean Kane energy of 1 eV.", "Some polarisation reaches 1 per μm at 5.35 eV, but from 6.23 to 6.46 eV none does, and only at 6.54 eV do they all. The first polarisation lies at 14° from c and the last at 32° from a, 72° apart. In between, the strongest absorption falls back to 0.00 per μm, at 6.34 eV.", "Up to 12 eV, the mean ε₂, smoothed by 0.1 eV, has peaks of 2.4 at 5.8 eV, 0.58 at 6.8 eV, 0.85 at 8.1 eV and 3.1 at 11.8 eV.", "A weaker band lies below the main absorption, and the onset at 1 per μm may be either's."]}, "run_times": {"this_property": ["HSE06 single point with band energies (35 atoms, 24 k-points, bands at 3 k-points): 53 s on 16 vCPUs (Intel Xeon).", "r²SCAN+rVV10 single point with independent-particle optics (35 atoms, 72 k-points, 36-point k-mesh for the optics, 125 bands, k·p interpolation between the k-points): 21 s on 16 vCPUs (AMD EPYC).", "r²SCAN+rVV10 single point with independent-particle optics (35 atoms, 72 k-points, 1 k-point for the optics, 50 empty bands): 21 s on 16 vCPUs (AMD EPYC).", "Together these used 25 vCPU-minutes."]}}